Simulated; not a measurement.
{"material": "amorphous Y₀.₇Zr₀.₃O₁.₆₅ on 4H-SiC", "family": "amorphous insulators on GaN and silicon carbide", "design": {"channel": "4H-SiC", "host": "Y", "guest": "Zr", "share": 0.3, "nitrogen": 0}, "what": "one periodic stack of partly crystallised Y₀.₇Zr₀.₃O₁.₆₅ and 4H-SiC(0001), with two interfaces", "formula": "Y24Zr10C120H24O68Si120", "method": "Quenched from the melt with the learned potential PET-MAD, and partly relaxed in r²SCAN with the channel's inner planes held. The barriers use this stack's line-up, HSE06 edges for the channel, and dielectric-dependent PBE0 edges for the vibrating glass. The channel is two mirrored halves, whose backs are capped with hydrogen and face each other across a gap.", "check_against_measurements": {"summary": "Barriers for holes were compared with 18 photoemission values from three groups, mostly of simple oxides on GaN. A change of insulator within one group's values was 0.63 eV off, against 1.03 eV for predicting no change, but among the metal oxides alone it was hardly better than predicting no change. Barriers for electrons failed the same check (1.6 eV off, no better than no change), and oxynitrides, the interface's own dipole and the other properties are unchecked.", "properties": {"barrier for holes": {"bar": "missed, with an error in a change of 0.63 eV, where 0.5 was allowed and predicting no change gives 1.03", "least_change_taken_as_resolved": "0.65 eV"}}, "failed": {"barrier for electrons": "an error in a change of 1.63 eV, against a bar of 0.50 and 1.60 for predicting no change"}}, "known_limit": "Against 12 measured cases on GaN and SiC, ten of this method's conduction edges were within about 0.8 eV, as often high as low. MgO's was about 3 eV too low, and that of an oxide of Al and Ti 1.5 eV too high. So a change in the barrier for electrons between insulators was no better than predicting none.", "caveats": ["By our own rule, a cell is partly crystallised if its cations' strongest Bragg peak is over half a perfect crystal's. Glassy ones have 0.15 to 0.4 of it, and some lie between.", "The hybrid's gaps of these glasses can miss those of real films by about 2 eV either way. Silica's is 9.9 eV against a measured 8.9 (Afanas'ev and Stesmans, 2000), and MgO's barriers on GaN are 2.3 eV for holes and 0.1 for electrons, against a measured 1.2 and 2.8 (Supardan and colleagues, 2019)."], "caution": "Some of these results are doubtful; see the notes after them.", "quench_ps": 13.8, "partly_crystallised": true, "strongest_bragg_peak_of_the_cations": 0.562, "barriers_ev": {"electrons": 1.025, "holes": 1.869}, "r2scan_gap_at_one_k_point_ev": 1.766, "largest_force_left_ev_angstrom": 0.116, "structure_from_learned_potential": {"lattice_angstrom": [[9.228, 5.328, 0.0], [-9.228, 5.328, 0.0], [0.0, 0.0, 44.913]], "sites_fractional": [["Si", 0.9964, 0.4984, 0.6122], ["Si", 0.1685, 0.8372, 0.6102], ["Si", 0.0015, 0.0031, 0.6111], ["Si", 0.1645, 0.3344, 0.6109], ["Si", 0.3296, 0.6679, 0.6101], ["Si", 0.3334, 0.1688, 0.6108], ["Si", 0.493, 0.5001, 0.6108], ["Si", 0.6644, 0.833, 0.6115], ["Si", 0.5002, 0.001, 0.6081], ["Si", 0.6661, 0.3366, 0.6105], ["Si", 0.8351, 0.6698, 0.6107], ["Si", 0.8328, 0.1657, 0.6118], ["C", 0.1622, 0.6666, 0.5966], ["C", 0.3337, 0.0028, 0.5958], ["C", 0.1676, 0.1683, 0.5962], ["C", 0.3303, 0.5015, 0.5958], ["C", 0.4997, 0.8338, 0.5959], ["C", 0.4991, 0.3351, 0.5965], ["C", 0.6651, 0.6666, 0.5971], ["C", 0.8316, 0.9999, 0.5969], ["C", 0.668, 0.1697, 0.5966], ["C", 0.8328, 0.5015, 0.5964], ["C", 0.001, 0.8357, 0.5963], ["C", 0.9968, 0.333, 0.5969], ["Si", 0.1651, 0.6659, 0.5546], ["Si", 0.3334, 0.0004, 0.5539], ["Si", 0.1669, 0.1669, 0.5545], ["Si", 0.3327, 0.5001, 0.5543], ["Si", 0.5003, 0.8335, 0.5541], ["Si", 0.4997, 0.3339, 0.5545], ["Si", 0.6663, 0.6666, 0.5548], ["Si", 0.8331, 0.0001, 0.5548], ["Si", 0.6671, 0.1671, 0.5543], ["Si", 0.8335, 0.5004, 0.5545], ["Si", 0.0001, 0.8337, 0.5545], ["Si", 0.9993, 0.3333, 0.5548], ["C", 0.1667, 0.5, 0.5402], ["C", 0.3333, 0.8333, 0.5402], ["C", 0.1667, 1.0, 0.5402], ["C", 0.3333, 0.3333, 0.5402], ["C", 0.5, 0.6667, 0.5402], ["C", 0.5, 0.1667, 0.5402], ["C", 0.6667, 0.5, 0.5402], ["C", 0.8333, 0.8333, 0.5402], ["C", 0.6667, 1.0, 0.5402], ["C", 0.8333, 0.3333, 0.5402], ["C", 0.0, 0.6667, 0.5402], ["C", 0.0, 0.1667, 0.5402], ["Si", 0.1667, 0.5, 0.498], ["Si", 0.3333, 0.8333, 0.498], ["Si", 0.1667, 1.0, 0.498], ["Si", 0.3333, 0.3333, 0.498], ["Si", 0.5, 0.6667, 0.498], ["Si", 0.5, 0.1667, 0.498], ["Si", 0.6667, 0.5, 0.498], ["Si", 0.8333, 0.8333, 0.498], ["Si", 0.6667, 1.0, 0.498], ["Si", 0.8333, 0.3333, 0.498], ["Si", 0.0, 0.6667, 0.498], ["Si", 0.0, 0.1667, 0.498], ["C", 0.1667, 0.6667, 0.484], ["C", 0.3333, 0.0, 0.484], ["C", 0.1667, 0.1667, 0.484], ["C", 0.3333, 0.5, 0.484], ["C", 0.5, 0.8333, 0.484], ["C", 0.5, 0.3333, 0.484], ["C", 0.6667, 0.6667, 0.484], ["C", 0.8333, 0.0, 0.484], ["C", 0.6667, 0.1667, 0.484], ["C", 0.8333, 0.5, 0.484], ["C", 0.0, 0.8333, 0.484], ["C", 0.0, 0.3333, 0.484], ["Si", 0.1667, 0.6667, 0.442], ["Si", 0.3333, 0.0, 0.442], ["Si", 0.1667, 0.1667, 0.442], ["Si", 0.3333, 0.5, 0.442], ["Si", 0.5, 0.8333, 0.442], ["Si", 0.5, 0.3333, 0.442], ["Si", 0.6667, 0.6667, 0.442], ["Si", 0.8333, 0.0, 0.442], ["Si", 0.6667, 0.1667, 0.442], ["Si", 0.8333, 0.5, 0.442], ["Si", 0.0, 0.8333, 0.442], ["Si", 0.0, 0.3333, 0.442], ["C", 1.0, 0.5, 0.4281], ["C", 0.1667, 0.8333, 0.4281], ["C", 0.0, 0.0, 0.4281], ["C", 0.1667, 0.3333, 0.4281], ["C", 0.3333, 0.6667, 0.4281], ["C", 0.3333, 0.1667, 0.4281], ["C", 0.5, 0.5, 0.4281], ["C", 0.6667, 0.8333, 0.4281], ["C", 0.5, 1.0, 0.4281], ["C", 0.6667, 0.3333, 0.4281], ["C", 0.8333, 0.6667, 0.4281], ["C", 0.8333, 0.1667, 0.4281], ["Si", 1.0, 0.5, 0.3859], ["Si", 0.1667, 0.8333, 0.3859], ["Si", 0.0, 0.0, 0.3859], ["Si", 0.1667, 0.3333, 0.3859], ["Si", 0.3333, 0.6667, 0.3859], ["Si", 0.3333, 0.1667, 0.3859], ["Si", 0.5, 0.5, 0.3859], ["Si", 0.6667, 0.8333, 0.3859], ["Si", 0.5, 1.0, 0.3859], ["Si", 0.6667, 0.3333, 0.3859], ["Si", 0.8333, 0.6667, 0.3859], ["Si", 0.8333, 0.1667, 0.3859], ["C", 0.1667, 0.6667, 0.3719], ["C", 0.3333, 0.0, 0.3719], ["C", 0.1667, 0.1667, 0.3719], ["C", 0.3333, 0.5, 0.3719], ["C", 0.5, 0.8333, 0.3719], ["C", 0.5, 0.3333, 0.3719], ["C", 0.6667, 0.6667, 0.3719], ["C", 0.8333, 0.0, 0.3719], ["C", 0.6667, 0.1667, 0.3719], ["C", 0.8333, 0.5, 0.3719], ["C", 0.0, 0.8333, 0.3719], ["C", 0.0, 0.3333, 0.3719], ["H", 0.1667, 0.6667, 0.3481], ["H", 0.3333, 0.0, 0.3481], ["H", 0.1667, 0.1667, 0.3481], ["H", 0.3333, 0.5, 0.3481], ["H", 0.5, 0.8333, 0.3481], ["H", 0.5, 0.3333, 0.3481], ["H", 0.6667, 0.6667, 0.3481], ["H", 0.8333, 0.0, 0.3481], ["H", 0.6667, 0.1667, 0.3481], ["H", 0.8333, 0.5, 0.3481], ["H", 0.0, 0.8333, 0.3481], ["H", 0.0, 0.3333, 0.3481], ["Si", 0.9979, 0.4976, 0.9981], ["Si", 0.1683, 0.836, 0.9988], ["Si", 0.0028, 0.0024, 0.9997], ["Si", 0.1717, 0.3363, 0.9998], ["Si", 0.3321, 0.6656, 0.9982], ["Si", 0.3415, 0.1761, 0.9983], ["Si", 0.5053, 0.5065, 0.9999], ["Si", 0.6686, 0.8341, 0.9996], ["Si", 0.5065, 0.0059, 0.9987], ["Si", 0.6698, 0.3396, 0.0006], ["Si", 0.8374, 0.6727, 0.9997], ["Si", 0.8361, 0.1687, 0.0048], ["C", 0.1658, 0.6664, 0.0125], ["C", 0.3376, 0.0048, 0.0123], ["C", 0.171, 0.1693, 0.0135], ["C", 0.3362, 0.5032, 0.0138], ["C", 0.5005, 0.8347, 0.0127], ["C", 0.5038, 0.3386, 0.0145], ["C", 0.6704, 0.6711, 0.0145], ["C", 0.8342, 0.0005, 0.0143], ["C", 0.6696, 0.1715, 0.0145], ["C", 0.8368, 0.5043, 0.0136], ["C", 0.0038, 0.8371, 0.0142], ["C", 0.0038, 0.3357, 0.0143], ["Si", 0.1663, 0.6666, 0.0551], ["Si", 0.3338, 0.0008, 0.0551], ["Si", 0.168, 0.167, 0.0556], ["Si", 0.334, 0.5007, 0.0557], ["Si", 0.4994, 0.833, 0.0553], ["Si", 0.5003, 0.3342, 0.056], ["Si", 0.6671, 0.6672, 0.0561], ["Si", 0.8333, 0.9996, 0.0565], ["Si", 0.6667, 0.1673, 0.0566], ["Si", 0.8342, 0.5012, 0.0557], ["Si", 0.0009, 0.8339, 0.0559], ["Si", 0.0009, 0.3341, 0.0564], ["C", 0.1667, 0.5, 0.07], ["C", 0.3333, 0.8333, 0.07], ["C", 0.1667, 1.0, 0.07], ["C", 0.3333, 0.3333, 0.07], ["C", 0.5, 0.6667, 0.07], ["C", 0.5, 0.1667, 0.07], ["C", 0.6667, 0.5, 0.07], ["C", 0.8333, 0.8333, 0.07], ["C", 0.6667, 1.0, 0.07], ["C", 0.8333, 0.3333, 0.07], ["C", 0.0, 0.6667, 0.07], ["C", 0.0, 0.1667, 0.07], ["Si", 0.1667, 0.5, 0.1121], ["Si", 0.3333, 0.8333, 0.1121], ["Si", 0.1667, 1.0, 0.1121], ["Si", 0.3333, 0.3333, 0.1121], ["Si", 0.5, 0.6667, 0.1121], ["Si", 0.5, 0.1667, 0.1121], ["Si", 0.6667, 0.5, 0.1121], ["Si", 0.8333, 0.8333, 0.1121], ["Si", 0.6667, 1.0, 0.1121], ["Si", 0.8333, 0.3333, 0.1121], ["Si", 0.0, 0.6667, 0.1121], ["Si", 0.0, 0.1667, 0.1121], ["C", 0.1667, 0.6667, 0.1262], ["C", 0.3333, 0.0, 0.1262], ["C", 0.1667, 0.1667, 0.1262], ["C", 0.3333, 0.5, 0.1262], ["C", 0.5, 0.8333, 0.1262], ["C", 0.5, 0.3333, 0.1262], ["C", 0.6667, 0.6667, 0.1262], ["C", 0.8333, 0.0, 0.1262], ["C", 0.6667, 0.1667, 0.1262], ["C", 0.8333, 0.5, 0.1262], ["C", 0.0, 0.8333, 0.1262], ["C", 0.0, 0.3333, 0.1262], ["Si", 0.1667, 0.6667, 0.1682], ["Si", 0.3333, 0.0, 0.1682], ["Si", 0.1667, 0.1667, 0.1682], ["Si", 0.3333, 0.5, 0.1682], ["Si", 0.5, 0.8333, 0.1682], ["Si", 0.5, 0.3333, 0.1682], ["Si", 0.6667, 0.6667, 0.1682], ["Si", 0.8333, 0.0, 0.1682], ["Si", 0.6667, 0.1667, 0.1682], ["Si", 0.8333, 0.5, 0.1682], ["Si", 0.0, 0.8333, 0.1682], ["Si", 0.0, 0.3333, 0.1682], ["C", 1.0, 0.5, 0.1821], ["C", 0.1667, 0.8333, 0.1821], ["C", 0.0, 0.0, 0.1821], ["C", 0.1667, 0.3333, 0.1821], ["C", 0.3333, 0.6667, 0.1821], ["C", 0.3333, 0.1667, 0.1821], ["C", 0.5, 0.5, 0.1821], ["C", 0.6667, 0.8333, 0.1821], ["C", 0.5, 1.0, 0.1821], ["C", 0.6667, 0.3333, 0.1821], ["C", 0.8333, 0.6667, 0.1821], ["C", 0.8333, 0.1667, 0.1821], ["Si", 1.0, 0.5, 0.2242], ["Si", 0.1667, 0.8333, 0.2242], ["Si", 0.0, 0.0, 0.2242], ["Si", 0.1667, 0.3333, 0.2242], ["Si", 0.3333, 0.6667, 0.2242], ["Si", 0.3333, 0.1667, 0.2242], ["Si", 0.5, 0.5, 0.2242], ["Si", 0.6667, 0.8333, 0.2242], ["Si", 0.5, 1.0, 0.2242], ["Si", 0.6667, 0.3333, 0.2242], ["Si", 0.8333, 0.6667, 0.2242], ["Si", 0.8333, 0.1667, 0.2242], ["C", 0.1667, 0.6667, 0.2383], ["C", 0.3333, 0.0, 0.2383], ["C", 0.1667, 0.1667, 0.2383], ["C", 0.3333, 0.5, 0.2383], ["C", 0.5, 0.8333, 0.2383], ["C", 0.5, 0.3333, 0.2383], ["C", 0.6667, 0.6667, 0.2383], ["C", 0.8333, 0.0, 0.2383], ["C", 0.6667, 0.1667, 0.2383], ["C", 0.8333, 0.5, 0.2383], ["C", 0.0, 0.8333, 0.2383], ["C", 0.0, 0.3333, 0.2383], ["H", 0.1667, 0.6667, 0.2621], ["H", 0.3333, 0.0, 0.2621], ["H", 0.1667, 0.1667, 0.2621], ["H", 0.3333, 0.5, 0.2621], ["H", 0.5, 0.8333, 0.2621], ["H", 0.5, 0.3333, 0.2621], ["H", 0.6667, 0.6667, 0.2621], ["H", 0.8333, 0.0, 0.2621], ["H", 0.6667, 0.1667, 0.2621], ["H", 0.8333, 0.5, 0.2621], ["H", 0.0, 0.8333, 0.2621], ["H", 0.0, 0.3333, 0.2621], ["Y", 0.2655, 0.2807, 0.6803], ["O", 0.2814, 0.0853, 0.7107], ["O", 0.6707, 0.3403, 0.647], ["O", 0.1822, 0.8514, 0.6464], ["Zr", 0.5409, 0.3866, 0.9334], ["O", 0.1744, 0.2186, 0.8469], ["O", 0.6572, 0.8283, 0.6478], ["Zr", 0.6607, 0.9768, 0.8677], ["O", 0.9644, 0.8998, 0.9091], ["O", 0.9829, 0.4936, 0.6487], ["O", 0.6817, 0.0343, 0.9102], ["O", 0.9238, 0.3914, 0.9014], ["Zr", 0.087, 0.9885, 0.7311], ["O", 0.436, 0.5224, 0.8178], ["Y", 0.0728, 0.9935, 0.8642], ["O", 0.0342, 0.5097, 0.8432], ["Y", 0.821, 0.4563, 0.7461], ["O", 0.8687, 0.2678, 0.7203], ["O", 0.6243, 0.4384, 0.8513], ["O", 0.8232, 0.1632, 0.6486], ["Y", 0.1447, 0.4761, 0.9295], ["O", 0.1651, 0.837, 0.9626], ["O", 0.6621, 0.2462, 0.7575], ["Y", 0.2611, 0.306, 0.8023], ["O", 0.4018, 0.3639, 0.9017], ["O", 0.041, 0.7122, 0.8858], ["Y", 0.045, 0.3171, 0.8651], ["O", 0.619, 0.2835, 0.9058], ["O", 0.6488, 0.9372, 0.7054], ["Y", 0.5032, 0.7576, 0.7998], ["O", 0.6743, 0.8345, 0.963], ["Y", 0.6518, 0.5158, 0.6763], ["O", 0.4394, 0.974, 0.7494], ["Zr", 0.272, 0.7645, 0.7437], ["O", 0.8728, 0.5325, 0.7931], ["O", 0.2762, 0.7873, 0.6998], ["Y", 0.3802, 0.0186, 0.676], ["O", 0.5967, 0.1615, 0.6961], ["Y", 0.4579, 0.1868, 0.8679], ["O", 0.2938, 0.4858, 0.7064], ["Zr", 0.0585, 0.5316, 0.799], ["O", 0.4854, 0.7926, 0.8487], ["Zr", 0.6562, 0.0636, 0.7397], ["O", 0.2538, 0.5327, 0.8815], ["Y", 0.7622, 0.2391, 0.9334], ["O", 0.0787, 0.5506, 0.7495], ["O", 0.3626, 0.1722, 0.7944], ["Zr", 0.7931, 0.2919, 0.6787], ["O", 0.3138, 0.8136, 0.9066], ["O", 0.3005, 0.34, 0.7541], ["Y", 0.0996, 0.3447, 0.7375], ["O", 0.0657, 0.2565, 0.9087], ["O", 0.6943, 0.9781, 0.7764], ["Y", 0.463, 0.7213, 0.6825], ["O", 0.3268, 0.6587, 0.9617], ["O", 0.9853, 0.4692, 0.9623], ["O", 0.1441, 0.8508, 0.7546], ["O", 0.0569, 0.0585, 0.771], ["Y", 0.8264, 0.5018, 0.88], ["Y", 0.4686, 0.5578, 0.8715], ["Y", 0.6685, 0.5416, 0.8072], ["O", 0.7037, 0.7568, 0.8066], ["O", 0.8632, 0.0554, 0.85], ["O", 0.8432, 0.6725, 0.6472], ["O", 0.7111, 0.5716, 0.912], ["O", 0.8322, 0.4933, 0.6979], ["O", 0.339, 0.1651, 0.6473], ["Y", 0.2421, 0.7287, 0.86], ["O", 0.5186, 0.5154, 0.964], ["Y", 0.8405, 0.9472, 0.6807], ["Y", 0.8757, 0.9791, 0.8023], ["O", 0.6083, 0.7553, 0.9015], ["O", 0.1636, 0.3326, 0.6462], ["Y", 0.5, 0.8418, 0.9341], ["O", 0.356, 0.2033, 0.9621], ["O", 0.2701, 0.9617, 0.8488], ["O", 0.2493, 0.0549, 0.9029], ["O", 0.0043, 0.8901, 0.8227], ["Y", 0.2069, 0.9426, 0.8014], ["Y", 0.0257, 0.6896, 0.6767], ["O", 0.5334, 0.0215, 0.963], ["O", 0.2444, 0.7317, 0.8024], ["Y", 0.4513, 0.2185, 0.748], ["Zr", 0.4699, 0.5258, 0.7352], ["O", 0.6678, 0.3374, 0.9644], ["O", 0.8394, 0.6865, 0.964], ["O", 0.053, 0.1434, 0.7088], ["O", 0.9502, 0.8329, 0.704], ["O", 0.6028, 0.1114, 0.8549], ["O", 0.9945, 0.0033, 0.9641], ["O", 0.6123, 0.6617, 0.7041], ["Zr", 0.7788, 0.7712, 0.9303], ["Zr", 0.1548, 0.8523, 0.9185], ["O", 0.4796, 0.3699, 0.7074], ["O", 0.4124, 0.68, 0.7541], ["O", 0.1722, 0.3394, 0.9637], ["O", 0.6116, 0.4796, 0.7601], ["O", 0.0775, 0.3547, 0.7908], ["Y", 0.1584, 0.1594, 0.934], ["O", 0.4803, 0.4931, 0.647], ["O", 0.3323, 0.6806, 0.6454], ["O", 0.9994, 0.0059, 0.6467]]}, "structure_after_r2scan": {"lattice_angstrom": [[9.228, 5.328, 0.0], [-9.228, 5.328, 0.0], [0.0, 0.0, 44.913]], "sites_fractional": [["Si", 0.9926, 0.4942, 0.6118], ["Si", 0.1588, 0.8285, 0.6107], ["Si", 0.001, 0.0021, 0.6115], ["Si", 0.1645, 0.3341, 0.6109], ["Si", 0.3262, 0.6694, 0.61], ["Si", 0.331, 0.1659, 0.612], ["Si", 0.4926, 0.5033, 0.6107], ["Si", 0.6649, 0.8314, 0.6101], ["Si", 0.4984, 0.9983, 0.6017], ["Si", 0.663, 0.3339, 0.6105], ["Si", 0.8269, 0.6634, 0.6112], ["Si", 0.8321, 0.1629, 0.6116], ["C", 0.1586, 0.6634, 0.5964], ["C", 0.3296, 0.9976, 0.5969], ["C", 0.167, 0.1667, 0.5965], ["C", 0.3287, 0.5029, 0.5961], ["C", 0.4988, 0.8322, 0.5952], ["C", 0.496, 0.3339, 0.5975], ["C", 0.6629, 0.6654, 0.5962], ["C", 0.8316, 0.9987, 0.5969], ["C", 0.666, 0.1671, 0.5966], ["C", 0.8291, 0.4981, 0.5964], ["C", 0.9954, 0.8321, 0.597], ["C", 0.9952, 0.3301, 0.597], ["Si", 0.164, 0.6648, 0.5546], ["Si", 0.3318, 0.9994, 0.5535], ["Si", 0.167, 0.167, 0.5548], ["Si", 0.3321, 0.5003, 0.5545], ["Si", 0.5001, 0.8324, 0.5531], ["Si", 0.499, 0.3342, 0.5549], ["Si", 0.6665, 0.6664, 0.5544], ["Si", 0.8339, 1.0, 0.5547], ["Si", 0.6678, 0.1676, 0.5535], ["Si", 0.8327, 0.5002, 0.5546], ["Si", 0.9985, 0.8324, 0.5548], ["Si", 0.9993, 0.3326, 0.5549], ["C", 0.1667, 0.5, 0.5402], ["C", 0.3333, 0.8333, 0.5402], ["C", 0.1667, 1.0, 0.5402], ["C", 0.3333, 0.3333, 0.5402], ["C", 0.5, 0.6667, 0.5402], ["C", 0.5, 0.1667, 0.5402], ["C", 0.6667, 0.5, 0.5402], ["C", 0.8333, 0.8333, 0.5402], ["C", 0.6667, 1.0, 0.5402], ["C", 0.8333, 0.3333, 0.5402], ["C", 0.0, 0.6667, 0.5402], ["C", 0.0, 0.1667, 0.5402], ["Si", 0.1667, 0.5, 0.498], ["Si", 0.3333, 0.8333, 0.498], ["Si", 0.1667, 1.0, 0.498], ["Si", 0.3333, 0.3333, 0.498], ["Si", 0.5, 0.6667, 0.498], ["Si", 0.5, 0.1667, 0.498], ["Si", 0.6667, 0.5, 0.498], ["Si", 0.8333, 0.8333, 0.498], ["Si", 0.6667, 1.0, 0.498], ["Si", 0.8333, 0.3333, 0.498], ["Si", 0.0, 0.6667, 0.498], ["Si", 0.0, 0.1667, 0.498], ["C", 0.1667, 0.6667, 0.484], ["C", 0.3333, 0.0, 0.484], ["C", 0.1667, 0.1667, 0.484], ["C", 0.3333, 0.5, 0.484], ["C", 0.5, 0.8333, 0.484], ["C", 0.5, 0.3333, 0.484], ["C", 0.6667, 0.6667, 0.484], ["C", 0.8333, 0.0, 0.484], ["C", 0.6667, 0.1667, 0.484], ["C", 0.8333, 0.5, 0.484], ["C", 0.0, 0.8333, 0.484], ["C", 0.0, 0.3333, 0.484], ["Si", 0.1667, 0.6667, 0.442], ["Si", 0.3333, 0.0, 0.442], ["Si", 0.1667, 0.1667, 0.442], ["Si", 0.3333, 0.5, 0.442], ["Si", 0.5, 0.8333, 0.442], ["Si", 0.5, 0.3333, 0.442], ["Si", 0.6667, 0.6667, 0.442], ["Si", 0.8333, 0.0, 0.442], ["Si", 0.6667, 0.1667, 0.442], ["Si", 0.8333, 0.5, 0.442], ["Si", 0.0, 0.8333, 0.442], ["Si", 0.0, 0.3333, 0.442], ["C", 1.0, 0.5, 0.4281], ["C", 0.1667, 0.8333, 0.4281], ["C", 0.0, 0.0, 0.4281], ["C", 0.1667, 0.3333, 0.4281], ["C", 0.3333, 0.6667, 0.4281], ["C", 0.3333, 0.1667, 0.4281], ["C", 0.5, 0.5, 0.4281], ["C", 0.6667, 0.8333, 0.4281], ["C", 0.5, 1.0, 0.4281], ["C", 0.6667, 0.3333, 0.4281], ["C", 0.8333, 0.6667, 0.4281], ["C", 0.8333, 0.1667, 0.4281], ["Si", 1.0, 0.5, 0.3859], ["Si", 0.1667, 0.8333, 0.3859], ["Si", 0.0, 0.0, 0.3859], ["Si", 0.1667, 0.3333, 0.3859], ["Si", 0.3333, 0.6667, 0.3859], ["Si", 0.3333, 0.1667, 0.3859], ["Si", 0.5, 0.5, 0.3859], ["Si", 0.6667, 0.8333, 0.3859], ["Si", 0.5, 1.0, 0.3859], ["Si", 0.6667, 0.3333, 0.3859], ["Si", 0.8333, 0.6667, 0.3859], ["Si", 0.8333, 0.1667, 0.3859], ["C", 0.1667, 0.6667, 0.3719], ["C", 0.3333, 0.0, 0.3719], ["C", 0.1667, 0.1667, 0.3719], ["C", 0.3333, 0.5, 0.3719], ["C", 0.5, 0.8333, 0.3719], ["C", 0.5, 0.3333, 0.3719], ["C", 0.6667, 0.6667, 0.3719], ["C", 0.8333, 0.0, 0.3719], ["C", 0.6667, 0.1667, 0.3719], ["C", 0.8333, 0.5, 0.3719], ["C", 0.0, 0.8333, 0.3719], ["C", 0.0, 0.3333, 0.3719], ["H", 0.1667, 0.6667, 0.3481], ["H", 0.3333, 0.0, 0.3481], ["H", 0.1667, 0.1667, 0.3481], ["H", 0.3333, 0.5, 0.3481], ["H", 0.5, 0.8333, 0.3481], ["H", 0.5, 0.3333, 0.3481], ["H", 0.6667, 0.6667, 0.3481], ["H", 0.8333, 0.0, 0.3481], ["H", 0.6667, 0.1667, 0.3481], ["H", 0.8333, 0.5, 0.3481], ["H", 0.0, 0.8333, 0.3481], ["H", 0.0, 0.3333, 0.3481], ["Si", 0.9986, 0.4996, 0.999], ["Si", 0.1701, 0.8333, 0.9998], ["Si", 0.0059, 0.9988, 0.9993], ["Si", 0.1723, 0.3335, 0.9995], ["Si", 0.33, 0.6601, 0.9995], ["Si", 0.3378, 0.1706, 0.9992], ["Si", 0.5078, 0.5036, 0.9993], ["Si", 0.6635, 0.8306, 0.9989], ["Si", 0.5038, 0.9995, 0.9986], ["Si", 0.6698, 0.3352, 0.9998], ["Si", 0.8407, 0.6716, 0.9982], ["Si", 0.8377, 0.1671, 0.0085], ["C", 0.1663, 0.6644, 0.0138], ["C", 0.3383, 0.0027, 0.0127], ["C", 0.1696, 0.1669, 0.0138], ["C", 0.3379, 0.499, 0.0137], ["C", 0.4986, 0.8312, 0.0133], ["C", 0.5041, 0.3351, 0.0139], ["C", 0.6725, 0.67, 0.0134], ["C", 0.8345, 0.9975, 0.013], ["C", 0.6694, 0.1674, 0.014], ["C", 0.8346, 0.5018, 0.0132], ["C", 0.004, 0.8338, 0.0142], ["C", 0.0046, 0.3351, 0.0141], ["Si", 0.1662, 0.6663, 0.0556], ["Si", 0.3339, 0.0001, 0.0553], ["Si", 0.1679, 0.1666, 0.0557], ["Si", 0.3347, 0.4996, 0.0556], ["Si", 0.4987, 0.8321, 0.0554], ["Si", 0.5006, 0.3341, 0.0557], ["Si", 0.6675, 0.667, 0.0555], ["Si", 0.8333, 0.9985, 0.0565], ["Si", 0.6662, 0.1667, 0.0568], ["Si", 0.8335, 0.5013, 0.0555], ["Si", 0.0008, 0.8331, 0.0557], ["Si", 0.0015, 0.3345, 0.0568], ["C", 0.1667, 0.5, 0.07], ["C", 0.3333, 0.8333, 0.07], ["C", 0.1667, 1.0, 0.07], ["C", 0.3333, 0.3333, 0.07], ["C", 0.5, 0.6667, 0.07], ["C", 0.5, 0.1667, 0.07], ["C", 0.6667, 0.5, 0.07], ["C", 0.8333, 0.8333, 0.07], ["C", 0.6667, 1.0, 0.07], ["C", 0.8333, 0.3333, 0.07], ["C", 0.0, 0.6667, 0.07], ["C", 0.0, 0.1667, 0.07], ["Si", 0.1667, 0.5, 0.1121], ["Si", 0.3333, 0.8333, 0.1121], ["Si", 0.1667, 1.0, 0.1121], ["Si", 0.3333, 0.3333, 0.1121], ["Si", 0.5, 0.6667, 0.1121], ["Si", 0.5, 0.1667, 0.1121], ["Si", 0.6667, 0.5, 0.1121], ["Si", 0.8333, 0.8333, 0.1121], ["Si", 0.6667, 1.0, 0.1121], ["Si", 0.8333, 0.3333, 0.1121], ["Si", 0.0, 0.6667, 0.1121], ["Si", 0.0, 0.1667, 0.1121], ["C", 0.1667, 0.6667, 0.1262], ["C", 0.3333, 0.0, 0.1262], ["C", 0.1667, 0.1667, 0.1262], ["C", 0.3333, 0.5, 0.1262], ["C", 0.5, 0.8333, 0.1262], ["C", 0.5, 0.3333, 0.1262], ["C", 0.6667, 0.6667, 0.1262], ["C", 0.8333, 0.0, 0.1262], ["C", 0.6667, 0.1667, 0.1262], ["C", 0.8333, 0.5, 0.1262], ["C", 0.0, 0.8333, 0.1262], ["C", 0.0, 0.3333, 0.1262], ["Si", 0.1667, 0.6667, 0.1682], ["Si", 0.3333, 0.0, 0.1682], ["Si", 0.1667, 0.1667, 0.1682], ["Si", 0.3333, 0.5, 0.1682], ["Si", 0.5, 0.8333, 0.1682], ["Si", 0.5, 0.3333, 0.1682], ["Si", 0.6667, 0.6667, 0.1682], ["Si", 0.8333, 0.0, 0.1682], ["Si", 0.6667, 0.1667, 0.1682], ["Si", 0.8333, 0.5, 0.1682], ["Si", 0.0, 0.8333, 0.1682], ["Si", 0.0, 0.3333, 0.1682], ["C", 1.0, 0.5, 0.1821], ["C", 0.1667, 0.8333, 0.1821], ["C", 0.0, 0.0, 0.1821], ["C", 0.1667, 0.3333, 0.1821], ["C", 0.3333, 0.6667, 0.1821], ["C", 0.3333, 0.1667, 0.1821], ["C", 0.5, 0.5, 0.1821], ["C", 0.6667, 0.8333, 0.1821], ["C", 0.5, 1.0, 0.1821], ["C", 0.6667, 0.3333, 0.1821], ["C", 0.8333, 0.6667, 0.1821], ["C", 0.8333, 0.1667, 0.1821], ["Si", 1.0, 0.5, 0.2242], ["Si", 0.1667, 0.8333, 0.2242], ["Si", 0.0, 0.0, 0.2242], ["Si", 0.1667, 0.3333, 0.2242], ["Si", 0.3333, 0.6667, 0.2242], ["Si", 0.3333, 0.1667, 0.2242], ["Si", 0.5, 0.5, 0.2242], ["Si", 0.6667, 0.8333, 0.2242], ["Si", 0.5, 1.0, 0.2242], ["Si", 0.6667, 0.3333, 0.2242], ["Si", 0.8333, 0.6667, 0.2242], ["Si", 0.8333, 0.1667, 0.2242], ["C", 0.1667, 0.6667, 0.2383], ["C", 0.3333, 0.0, 0.2383], ["C", 0.1667, 0.1667, 0.2383], ["C", 0.3333, 0.5, 0.2383], ["C", 0.5, 0.8333, 0.2383], ["C", 0.5, 0.3333, 0.2383], ["C", 0.6667, 0.6667, 0.2383], ["C", 0.8333, 0.0, 0.2383], ["C", 0.6667, 0.1667, 0.2383], ["C", 0.8333, 0.5, 0.2383], ["C", 0.0, 0.8333, 0.2383], ["C", 0.0, 0.3333, 0.2383], ["H", 0.1667, 0.6667, 0.2621], ["H", 0.3333, 0.0, 0.2621], ["H", 0.1667, 0.1667, 0.2621], ["H", 0.3333, 0.5, 0.2621], ["H", 0.5, 0.8333, 0.2621], ["H", 0.5, 0.3333, 0.2621], ["H", 0.6667, 0.6667, 0.2621], ["H", 0.8333, 0.0, 0.2621], ["H", 0.6667, 0.1667, 0.2621], ["H", 0.8333, 0.5, 0.2621], ["H", 0.0, 0.8333, 0.2621], ["H", 0.0, 0.3333, 0.2621], ["Y", 0.2137, 0.23, 0.6803], ["O", 0.2359, 0.0435, 0.7127], ["O", 0.6608, 0.3239, 0.6469], ["O", 0.158, 0.833, 0.6471], ["Zr", 0.5172, 0.3464, 0.9346], ["O", 0.1523, 0.1766, 0.8537], ["O", 0.6551, 0.8276, 0.6464], ["Zr", 0.616, 0.9693, 0.8609], ["O", 0.882, 0.8374, 0.9087], ["O", 0.9768, 0.4865, 0.648], ["O", 0.6232, 0.9905, 0.9045], ["O", 0.8821, 0.3636, 0.9019], ["Zr", 0.042, 0.9444, 0.7337], ["O", 0.3886, 0.4797, 0.8193], ["Y", 0.0265, 0.9309, 0.8666], ["O", 0.9865, 0.4721, 0.846], ["Y", 0.7784, 0.4107, 0.7478], ["O", 0.826, 0.2223, 0.7215], ["O", 0.5669, 0.4011, 0.8528], ["O", 0.8157, 0.152, 0.6484], ["Y", 0.124, 0.4685, 0.9302], ["O", 0.1719, 0.8315, 0.9639], ["O", 0.6151, 0.197, 0.7567], ["Y", 0.2162, 0.2594, 0.8065], ["O", 0.3615, 0.3148, 0.9044], ["O", 0.986, 0.6881, 0.8833], ["Y", 0.0077, 0.2774, 0.8674], ["O", 0.5676, 0.2279, 0.9066], ["O", 0.6287, 0.9008, 0.7055], ["Y", 0.4525, 0.707, 0.8012], ["O", 0.6555, 0.8263, 0.9624], ["Y", 0.6137, 0.4702, 0.678], ["O", 0.3944, 0.925, 0.7463], ["Zr", 0.2207, 0.7131, 0.7446], ["O", 0.8227, 0.4819, 0.7954], ["O", 0.2095, 0.7409, 0.7017], ["Y", 0.3334, 0.975, 0.6796], ["O", 0.5621, 0.1145, 0.6923], ["Y", 0.4078, 0.1589, 0.8682], ["O", 0.2337, 0.4187, 0.7099], ["Zr", 0.0135, 0.4867, 0.8014], ["O", 0.4441, 0.7748, 0.8487], ["Zr", 0.6117, 0.0145, 0.7404], ["O", 0.2117, 0.4865, 0.8807], ["Y", 0.724, 0.1918, 0.9303], ["O", 0.0308, 0.5011, 0.753], ["O", 0.3193, 0.127, 0.7966], ["Zr", 0.7613, 0.2554, 0.6799], ["O", 0.2155, 0.7197, 0.9132], ["O", 0.2601, 0.2916, 0.7582], ["Y", 0.0484, 0.2775, 0.7418], ["O", 0.0116, 0.2239, 0.9127], ["O", 0.6356, 0.9283, 0.7786], ["Y", 0.4727, 0.7015, 0.6783], ["O", 0.3181, 0.6434, 0.9635], ["O", 0.9863, 0.4804, 0.9633], ["O", 0.1027, 0.8159, 0.7579], ["O", 0.9827, 0.0384, 0.766], ["Y", 0.7922, 0.4666, 0.8767], ["Y", 0.4239, 0.5058, 0.873], ["Y", 0.6176, 0.4945, 0.8073], ["O", 0.6606, 0.712, 0.808], ["O", 0.8223, 0.0356, 0.8472], ["O", 0.8177, 0.6536, 0.6476], ["O", 0.6748, 0.5235, 0.9113], ["O", 0.7999, 0.4565, 0.6992], ["O", 0.3325, 0.1501, 0.6484], ["Y", 0.188, 0.6858, 0.8648], ["O", 0.5318, 0.5125, 0.963], ["Y", 0.8328, 0.9366, 0.6801], ["Y", 0.828, 0.9377, 0.8023], ["O", 0.5281, 0.6824, 0.9071], ["O", 0.1685, 0.3365, 0.6462], ["Y", 0.4459, 0.8151, 0.9325], ["O", 0.346, 0.1929, 0.9629], ["O", 0.2348, 0.921, 0.8526], ["O", 0.1731, 0.9835, 0.908], ["O", 0.9842, 0.8767, 0.8203], ["Y", 0.1844, 0.8987, 0.8048], ["Y", 0.9925, 0.6584, 0.6768], ["O", 0.5282, 0.0082, 0.9627], ["O", 0.2016, 0.6856, 0.8036], ["Y", 0.4062, 0.1801, 0.7499], ["Zr", 0.413, 0.4761, 0.735], ["O", 0.6636, 0.3195, 0.9635], ["O", 0.8535, 0.6859, 0.9615], ["O", 0.0145, 0.1034, 0.7081], ["O", 0.914, 0.8025, 0.7043], ["O", 0.5699, 0.1138, 0.8501], ["O", 0.0072, 0.9956, 0.9637], ["O", 0.5714, 0.6115, 0.7065], ["Zr", 0.7042, 0.7094, 0.9311], ["Zr", 0.0547, 0.7906, 0.9265], ["O", 0.4313, 0.3228, 0.7069], ["O", 0.3635, 0.6337, 0.7549], ["O", 0.168, 0.3346, 0.9635], ["O", 0.5645, 0.4303, 0.7604], ["O", 0.0372, 0.3117, 0.797], ["Y", 0.1499, 0.1559, 0.9325], ["O", 0.4866, 0.5151, 0.6469], ["O", 0.337, 0.7055, 0.645], ["O", 0.0055, 0.0121, 0.6474]]}, "definitions": "The barrier for holes is the channel's valence edge less the insulator's, and that for electrons is the insulator's conduction edge less the channel's. By our own rule, the glass's valence edge passes over one filled level for every 20 anions, which in oxides usually puts it 0.2 to 0.7 eV under the highest, and with nitrogen can put it further. Its conduction edge passes over up to as many empty levels that are spread over fewer than ten atoms.", "notes_on_the_results": {"caveats": ["Half or more of this design's stacks partly crystallised, so its mean barriers aren't those of a wholly amorphous insulator."]}, "run_times": ["r²SCAN and HSE06 on the channel's crystal (8 atoms): 8 s on 16 vCPUs (Intel Xeon).", "melt, quench and vibrations of the glass with PET-MAD, 6 runs (98 atoms): 1,967 to 2,085 s each on 4 vCPUs (AMD EPYC).", "r²SCAN relaxation of the glass in the DFT code, 6 runs (98 atoms): 103 to 769 s each on 16 vCPUs (AMD EPYC, Intel Xeon).", "levels of the glass in the DFT code, once with HSE06 and twice with dielectric-dependent PBE0, 6 runs (98 atoms): 238 to 758 s each on 16 vCPUs (AMD EPYC, Intel Xeon).", "melt and quench of the insulator on the channel with PET-MAD, 10 runs (270 atoms): 672 to 1,290 s each on 16 vCPUs (AMD EPYC, Intel Xeon).", "r²SCAN relaxation of the stack in the DFT code, 10 runs (366 atoms): 202 to 340 s each on 16 vCPUs (Intel Xeon)."]}